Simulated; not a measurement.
{"formula": "Cu2ZnSiTe3S", "space_group": "Cm", "property": "surface energy and band edges", "of": {"face": "(1 1 0)", "terminations": ["half a plane of Zn, with Te at 0.55 Å beneath it as cut", "half a plane of Zn, with Te at 0.80 Å beneath it as cut"]}, "method": {"name": "r²SCAN on a slab, with HSE06 for the band edges that are marked so", "program": "dft", "known_error": "In our tests on ten faces, ionisation energies were on average 0.4 eV off in HSE06 and 0.8 in r²SCAN, and up to 1.1 and 1.7 too low (MgO), and seven faces' affinities 0.3 and 0.4 eV off on average, and up to 0.9 and 1.2; the surface energy is untested."}, "notes": ["The cut leaves half of one plane on each side, and a face that ends in a whole plane can have very different values.", "The cut breaks 5.4 Cu–Te (2.56 to 2.58 Å), 4.0 Zn–Te (2.64 to 2.70 Å) and 1.3 Zn–S (2.42 Å) bonds per nm², for the two new faces together.", "The slab's two sides differ, so its energy and stress are their means, and any pair of numbers is in the order of the terminations.", "The slab is bare and stoichiometric. A learned potential (PET-OMat) chose its cut and starting positions, from which r²SCAN relaxed it, with its middle held. A reconstruction may have been missed.", "The values leave out spin–orbit coupling.", "The remaining notes are on the crystal's structure and ground state.", "r²SCAN puts Cu's and Ag's filled d levels too high, so such a compound's gap is typically 0.6 to 1.1 eV too narrow, and can close."], "caution": "Some of these results are doubtful; see the notes after them.", "values": {"mean_surface_energy_J_per_m2": 0.38, "ionisation_energy_eV": [4.82, 4.93], "electron_affinity_eV": [4.26, 4.36], "ionisation_energy_hse06_eV": [5.25, 5.34], "electron_affinity_hse06_eV": [4.13, 4.23], "mean_tensile_surface_stress_averaged_over_directions_N_per_m": 0.5, "outer_atoms_move_out_from_slab_middle_A": [{"Zn": -1.71}, {"Zn": -1.84}]}, "structure": {"cell": {"a": 8.15, "b": 8.236, "c": 7.008, "beta": 124.71}, "sites": [["Cu", "4b", 0, 0.2234, 0], ["Zn", "2a", 0.4683, 0, 0.4627], ["Si", "2a", 0.0046, 0, 0.4626], ["Te", "2a", 0.6222, 0, 0.2084], ["Te", "4b", 0.12, 0.2422, 0.7334], ["S", "2a", 0.1074, 0, 0.2331]], "relaxed_in": "r²SCAN", "starting_structure": "a calculated one from the Open Quantum Materials Database", "slab": {"atoms": 64, "thickness_A": 20.8, "surface_cell": {"a": 7.01, "b": 10.88, "gamma": 102.6}}}, "ground_state": {"method": "r²SCAN", "program": "dft", "energy_above_hull_meV_per_atom": 48, "magnetic_order": "none"}, "notes_on_the_results": {"notes": ["Relaxing forms new Cu–Zn bonds of 2.49 Å.", "It moves Zn atoms by up to 2.3 Å, so the values are of a face that has rearranged, and may no longer end as it was cut."]}, "run_times": {"this_property": ["The learned potential PET-OMat, first guess at the structure, which DFT may not use (8 atoms): 12 s on 4 vCPUs (AMD EPYC).", "The learned potential PET-OMat, screening and relaxations of candidate slabs, 4 runs (at most 128 atoms): from 52 s (1 face) to 4.0 min (13 faces) on 16 vCPUs, summing to 7.5 min.", "r²SCAN single point, 23 runs: from 19 s (24 atoms, 20 k-points, cell with vacuum) to 5.7 min (64 atoms, 40 k-points, cell with vacuum) on 16 vCPUs (AMD EPYC), summing to 30 min.", "r²SCAN single point, 4 runs: from 23 s (8 atoms, 140 k-points) to 63 s (24 atoms, 16 k-points, cell with vacuum) on 4 vCPUs (AMD EPYC), summing to 2.8 min.", "r²SCAN single point, 2 runs (8 atoms): 12 s (150 k-points) and 18 s (144 k-points) on 4 vCPUs (Intel Xeon 6975P-C).", "r²SCAN single point (16 atoms, 84 k-points): 23 s on 16 vCPUs (AMD EPYC).", "r²SCAN relaxation in a fixed cell, 8 runs (cell with vacuum): from 41 s (24 atoms, 16 k-points, 6 steps) to 4.6 min (64 atoms, 12 k-points, 11 steps) on 16 vCPUs (AMD EPYC), summing to 17 min.", "r²SCAN single point with band energies, 4 runs (cell with vacuum): from 64 s (32 atoms, 20 k-points, bands at 29 k-points) to 3.0 min (64 atoms, 12 k-points, bands at 17 k-points) on 16 vCPUs (AMD EPYC), summing to 8.0 min.", "r²SCAN single point with band energies, 2 runs (8 atoms, bands at 1 k-point): 11 s (75 k-points) and 13 s (100 k-points) on 4 vCPUs (AMD EPYC).", "HSE06 single point with band energies (8 atoms, 75 k-points, bands at 3 k-points): 36 s on 16 vCPUs (AMD EPYC).", "HSE06 single point, 4 runs (cell with vacuum): from 70 s (24 atoms, 9 k-points) to 4.3 min (48 atoms, 6 k-points) on 16 vCPUs (AMD EPYC), summing to 10 min.", "Together these used 20 vCPU-hours.", "These runs were for 6 cuts of its faces together."]}}